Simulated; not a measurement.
{"formula": "YPt2Ge2", "space_group": "C2/m", "property": "Bader charges", "method": {"name": "r²SCAN, with Bader's analysis of the density", "program": "our DFT code", "known_error": "In our tests on over 100 crystals, our DFT code's and VASP's mean charges of an element differed by 0.01 e in the median, and by about 0.3 e at most, in perchlorates, where our DFT code's match a calculation with all the electrons."}, "notes": ["A Bader charge is not an oxidation state: in a salt it's usually smaller, and in an alloy it also counts how the atoms share the space.", "Our own script averages the atoms' charges, and gives any maximum of the density on a bond between two like atoms of a non-metal or metalloid to those atoms.", "Electrons between the atoms, as in an electride, count as an atom's unless the density has a maximum there.", "The values leave out spin–orbit coupling."], "structure": {"cell": {"a": 5.668, "b": 6.836, "c": 5.466, "beta": 118.47}, "sites": [["Y", "2a", 0, 0, 0], ["Pt", "4h", 0, 0.216, 0.5], ["Ge", "4i", 0.4031, 0, 0.7392]], "relaxed_in": "r²SCAN", "starting_structure": "a calculated one from the Alexandria database"}, "values": {"mean_charges_e": {"Y": 1.83, "Pt": -1.04, "Ge": 0.13}, "mean_basin_volumes_Å3": {"Y": 15.6, "Pt": 22.3, "Ge": 16.5}}, "ground_state": {"method": "r²SCAN", "program": "our DFT code", "energy_above_hull_meV_per_atom": 38, "magnetic_order": "none"}, "notes_on_the_results": {"notes": ["The remaining notes are on the crystal's structure and ground state.", "The crystal lies 38 meV per atom above another structure of this formula, one built by analogy with a form of LaPt₂Ge₂, in space group P2_1/c."]}, "run_times": {"this_property": ["Our DFT code, r²SCAN single point with Bader charges (5 atoms, 1,089 k-points): 62 s on 4 vCPUs (Intel Xeon)."]}}